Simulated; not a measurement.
{"formula": "ZrNb2Si2", "space_group": "P4/mbm", "property": "Bader charges", "method": {"name": "r²SCAN, with Bader's analysis of the density", "program": "our DFT code", "known_error": "In our tests on over 100 crystals, our DFT code's and VASP's mean charges of an element differed by 0.01 e in the median, and by about 0.3 e at most, in perchlorates, where our DFT code's match a calculation with all the electrons."}, "notes": ["A Bader charge is not an oxidation state: in a salt it's usually smaller, and in an alloy it also counts how the atoms share the space.", "Our own script averages the atoms' charges, and gives any maximum of the density on a bond between two like atoms of a non-metal or metalloid to those atoms.", "Electrons between the atoms, as in an electride, count as an atom's unless the density has a maximum there."], "values": {"mean_charges_e": {"Zr": 1.24, "Nb": 0.64, "Si": -1.26}, "mean_basin_volumes_Å3": {"Zr": 14.8, "Nb": 16.3, "Si": 18.0}}, "structure": {"cell": {"a": 6.904, "c": 3.498}, "sites": [["Zr", "2a", 0, 0, 0], ["Nb", "4h", 0.1708, 0.6708, 0.5], ["Si", "4g", 0.376, 0.876, 0]], "relaxed_in": "r²SCAN", "starting_structure": "a calculated one from the Open Quantum Materials Database"}, "ground_state": {"method": "r²SCAN", "program": "our DFT code", "energy_above_hull_meV_per_atom": 65, "magnetic_order": "none"}, "run_times": {"this_property": ["Our DFT code, r²SCAN single point with Bader charges (10 atoms, 504 k-points): 23 s on 4 vCPUs (AMD EPYC)."]}}